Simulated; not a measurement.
{"formula": "Ta2Nb2Mn", "space_group": "I4/mmm", "property": "optical response and colour of a metal", "method": {"name": "r²SCAN", "program": "dft", "known_error": "In our tests on 21 metals, its reflectance near 633 nm missed the measured one by 4 percentage points in the median, but by 19 to 28 in copper, TiN and AuAl₂, and in an earlier test by 38 in VN."}, "notes": ["The spectrum is that of independent particles, without local fields or spin–orbit coupling. The free electrons' damping isn't calculated, but taken as 0.1 eV. The transitions between bands are smeared by 0.1 eV, and their lifetimes, which would smooth peaks and dips, are left out.", "A reflectance is a flat surface's at normal incidence, and the colour is that of its mirror reflection in daylight. They and ε are means over polarisations. The film is free-standing and has that mean ε, and the sunlight is AM1.5G. The sphere is far smaller than the wavelength, and a value for a range is a mean over photon energy.", "The lowest plasmon is taken as the first energy at which ε₁ rises through zero with an ε₂ under 2, or under 5 if that zero is sharp. The strongest peak of energy loss can lie far higher. Over 8 eV ε₁ often grazes zero, so the plasmon can be many eV wide, and another zero could have counted. Its energy hasn't been tested against measurement."], "values": {"unscreened_plasma_energy_of_free_electrons_eV": 6.26, "least_unscreened_plasma_energy_over_polarisations_eV": 4.69, "polarisation_of_plasmon_and_onset": "across c", "lowest_plasmon_eV": 21.04, "interband_onset_eV": null, "reflectance_percent": {"450 nm": 57, "550 nm": 59, "633 nm": 61, "650 nm": 62}, "permittivity_at_633_nm": {"ε1": -3.1, "ε2": 29}, "interband_ε2": {"0.5 eV": 56, "0.75 eV": 46, "1 eV": 38, "1.25 eV": 31, "1.5 eV": 30, "2 eV": 28, "3 eV": 21, "5 eV": 17}, "plasmonic_quality_−ε1/ε2_at_633_nm": 0.11, "colour_CIELAB": {"L*": 82, "a*": 1, "b*": 2, "C*": 2}, "sunlight_absorbed_by_an_opaque_piece_percent": 35, "daylight_through_a_10_nm_film_percent": 16, "width_of_hyperbolic_range_eV": 0.0, "absorption_of_a_small_sphere_in_water_um2_per_um3": {"400 to 700 nm": 11, "700 to 1350 nm": 4.1}, "mean_interband_ε2_from_800_to_2500_nm": 39}, "structure": {"cell": {"a": 3.167, "c": 16.381}, "sites": [["Ta", "4e", 0, 0, 0.409], ["Nb", "4e", 0, 0, 0.1992], ["Mn", "2a", 0, 0, 0]], "relaxed_in": "r²SCAN", "starting_structure": "a calculated one from the Alexandria database"}, "ground_state": {"method": "r²SCAN", "program": "dft", "energy_above_hull_meV_per_atom": 55, "magnetic_order": "none"}, "notes_on_the_results": {"notes": ["The free electrons' plasma energy is 6.26 eV (6.9 across c and 4.7 along c). The plasmon is given for light polarised across c, where the crystal conducts best. With the transitions between bands, the lowest plasmon lies at 21.04 eV, where that polarisation's ε₁ rises through zero and ε₂, with the free electrons' part, is 0.51.", "For light polarised across c, the ε₂ of the transitions between bands is already over 1 at 0.3 eV, the lowest energy that is looked at, so no onset is given. A clear window, in which it stays under 1 just above the plasmon, is looked for only where the plasmon lies under 5 eV.", "The absorption of a small sphere of it in water has no strong, clear peak between 0.5 and 5 eV, but rises to 31 μm² per μm³ by 5 eV. The sphere's plasmon needs ε₁ near −3.5 and a small ε₂.", "From 2.62 eV to 2.94 eV, ε₁ is negative for one polarisation and positive for another, and that is the widest of several such stretches. But to count as hyperbolic it has to be larger in size than ε₂ in both, and no such range is 0.05 eV wide. Within that stretch it comes nearest at 2.76 eV, where ε is −4.1 + 21i across c and 1.9 + 23i along c."]}, "run_times": {"this_property": ["r²SCAN single point with independent-particle optics (5 atoms, 800 k-points, 400-point k-mesh for the optics, 86 bands, k·p interpolation between the k-points): 42 s on 4 vCPUs (AMD EPYC)."]}}